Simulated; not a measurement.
{"formula": "BiInO3", "space_group": "Pnma", "property": "electronic permittivity and Born charges", "method": {"name": "HSE06 perturbation theory, with the ions held, on the structure from r²SCAN", "program": "dft", "known_error": "In our tests of HSE06 on 19 crystals without moments, the electronic permittivity was typically 2% from the measured one, and at worst 35% too low."}, "notes": ["The indices and the reflectance, at normal incidence, hold well below the gap and above the vibrations, and the polarisability is by Clausius and Mossotti's relation. A single permittivity is a mean over directions, and the single index and the reflectance follow from the mean electronic permittivity. The principal indices are listed lowest first, and the birefringence is their spread.", "Tensors have x along a and y in the plane of a and b, and a Born tensor is that of the atom at its site's listed position, with a row for each direction of the field. An element's sites are numbered in the structure's order.", "The structure's stability wasn't tested in HSE06.", "The values leave out spin–orbit coupling.", "The remaining notes are on the crystal's structure and ground state.", "A real form can lie above another if it is made at high pressure or temperature. DFT can also misrank two forms, as r²SCAN puts rutile above anatase, and hcp Co above bcc.", "With spin–orbit coupling a gap in r²SCAN is usually too narrow, so it needn't be nearer the real one than the gap without."], "values": {"electronic_permittivity": 5.39, "refractive_index": 2.32, "principal_refractive_indices": [2.293, 2.328, 2.344], "birefringence": 0.051, "reflectance_below_the_gap": 0.158, "electronic_polarisability_Å3_per_formula_unit": 9.74, "electronic_permittivity_tensor": [[5.26, 0, 0], [0, 5.42, 0], [0, 0, 5.49]], "born_charges_e": [{"site": "Bi", "mean": 4.51, "tensor": [[4.31, 0, 0.13], [0, 4.64, 0], [0.63, 0, 4.59]]}, {"site": "In", "mean": 3.61, "tensor": [[3.68, -0.19, 0.35], [-0.03, 3.5, 0.31], [-0.05, -0.24, 3.65]]}, {"site": "O1", "mean": -2.65, "tensor": [[-2.27, 0, -0.8], [0, -2.32, 0], [-0.76, 0, -3.37]]}, {"site": "O2", "mean": -2.74, "tensor": [[-2.86, 0.3, -0.25], [0.52, -2.91, 0.04], [-0.33, 0.06, -2.43]]}]}, "structure": {"cell": {"a": 6.039, "b": 8.125, "c": 5.6}, "sites": [["Bi", "4c", 0.0409, 0.25, 0.4882], ["In", "4a", 0, 0, 0], ["O", "4c", 0.4548, 0.25, 0.6327], ["O", "8d", 0.1841, 0.5575, 0.67]], "relaxed_in": "r²SCAN", "starting_structure": "a calculated one from the Materials Project"}, "ground_state": {"method": "r²SCAN", "program": "dft", "energy_above_hull_meV_per_atom": 36, "magnetic_order": "none"}, "notes_on_the_results": {"notes": ["The field's k-mesh was a little too coarse. So the response is corrected by two thirds of the change that r²SCAN shows from that mesh to a converged one, since HSE06's electronic permittivity changed by about that share in our tests. Uncorrected, its mean is 5.30.", "The remaining notes are on the crystal's structure and ground state.", "Another structure of this formula, one from the Materials Project in space group Pna2_1, lies 8 meV per atom below the crystal.", "Without spin–orbit coupling, a wide gap in r²SCAN of an oxide of Bi is typically within about 10% of the measured edge of absorption."]}, "run_times": {"this_property": ["HSE06 single point (20 atoms, 12 k-points): 18 s on 16 vCPUs (AMD EPYC).", "HSE06 DFPT permittivity and Born charges with their ground state (20 atoms, 12 k-points): 6.3 min on 16 vCPUs (AMD EPYC).", "r²SCAN DFPT permittivity and Born charges with their ground state (20 atoms, 12 k-points): 2.4 min on 4 vCPUs (Intel Xeon).", "r²SCAN DFPT permittivity and Born charges with their ground state (20 atoms, 36 k-points, 144-point k-mesh for the field's response in a reduced basis): 2.0 min on 16 vCPUs (AMD EPYC).", "Together these used 2.5 vCPU-hours."]}}